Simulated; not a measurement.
{"what": "Modifying a surface, as before an etch: added H, on bare GaAs(110)", "coverage": "2 H atoms in the cell, which is 1.5 per nm², or 1/3 for each (1×1) cell of the unreconstructed face", "series": "The coverage changes, through 2, 4, 6, 8, 12, 16, 18 and 24 in the cell.", "method": "Plane-wave PAW DFT in our DFT code, with a smooth cutoff centred on 570 eV, a Γ-centred 3×3 mesh, a dipole correction, and Gaussian smearing of 0.02 eV, extrapolated to zero. Slabs and gases were relaxed in r²SCAN+rVV10. RPBE, rev-vdW-DF2 and HSE06 are single points on the r²SCAN+rVV10 structures and lattice, and of those only rev-vdW-DF2 has dispersion. The cell keeps the untreated lattice, so a modified layer can be strained. Energies have no zero-point, thermal or spin–orbit terms, and none is a barrier. Each slab's energy had a search for lower electronic states, spin-polarised ones included (a lighter one in HSE06). Each gas is the lowest of a few shapes, in each functional's own lowest spin, which needn't be the measured ground state.", "starting_surface": "Ga₃₀As₃₀, over 135.3 Å². The slab was cut from the bulk crystal, with 5 atomic layers and a bare, relaxed back. The lowest 2 are held.", "search": "Basin hopping with short anneals, on the learned potentials PET-MAD-XS and PET-MAD-S (1.6), which have no spin, tried 5,277 structures, with the added atoms on the surface, in its bonds and beneath it. The lowest structures on like materials and with other added elements were also tried here, first on a learned potential. The surface's own atoms could move, but none was added or lost. A structure didn't count if a molecule had come off (but for a hydride that hydrogen bonds hold), if two like added atoms had bonded, if one lay among the held atoms, or if it stood over 6 Å above the starting top. DFT calculated 11 of them and relaxed 5, with PET-MAD-S choosing the optimiser's steps. The lowest in this cell needn't be the real surface's form, nor one that it can reach.", "known_errors": "This kind's check against measurements passed for structures, and missed for energies and levels. In r²SCAN+rVV10, 25 bond lengths of adatoms on metals, Si and Ge were off by a mean 1.3% (0.03 Å), and the commonest site was right in all 30 layers, though for I on Ni(100) the lowest structure was a rebuilt one, and not the measured overlayer. It overbound H, O, Cl and I on metals by a mean 12% of the bond to the free atom (0.41 eV in 14 cases, against a mark of 8%), and by 28% in the four with a halogen. On those 14, rev-vdW-DF2 erred by 12% and RPBE by 5%. They take the lowest calculated coverage, which can be below the measured one. In r²SCAN+rVV10, eight changes of a work function, ionisation energy or electron affinity were off by a mean 38% (0.51 eV, against a mark of 25%), and 11 of 12 measured signs were right. The largest error was 87% (2.6 eV), for O on diamond, where the search found a rebuilt layer that the real surface needn't have. No binding energy was checked on a semiconductor. Against nine measured enthalpies of reactions among main-group gases, the bare electronic energies were off by a mean 2% (0.16 eV) in r²SCAN+rVV10, 8% in RPBE, 5% in rev-vdW-DF2 and 2% in HSE06. Against four of tungsten's fluorides, which also lack spin–orbit coupling, r²SCAN+rVV10 overbound by a mean 7% (0.9 eV). Removal energies haven't been checked against measurements, and aren't etch rates. They can jump by several eV between coverages, with how well the hole heals. Of about 1,600 whose remaining atoms another calculation also reached, a fifth were over 10% lower with the rest in its lowest known form. RPBE's removal energies can be far below the others'. In one test each on Si, TiN and HfO₂, relaxing the slabs in RPBE at its own volume raised them by 1, 5 and 19% (up to 0.65 eV), which closed under a fifth of that difference. A second search, twice as hard and from another seed, ended over 0.05 eV a cell above or below the first in 3 of 78 plain overlayers, and in 33 of 76 rebuilt layers. Those 33 differed by a median 3% of the mean reaction energy (0.04 eV), and four by over 10%. On the same structures and one k-point, VASP differed from our DFT code by a mean 0.7% in both 173 reaction energies (0.01 eV) and 100 removal energies (0.03 eV).", "lowest_structure_in_r²SCAN+rVV10": "The added atoms lie on the surface, and break none of its back bonds.", "reaction_energies_eV (negative is downhill)": [{"reaction": "1/2 H₂(g) → H(surface)", "mean_from_the_starting_surface": {"r²SCAN+rVV10": -0.09, "RPBE": 0.09, "rev-vdW-DF2": 0.0, "HSE06": -0.06}, "methods_on_its_sign": "they disagree"}, {"reaction": "H(g) → H(surface)", "mean_from_the_starting_surface": {"r²SCAN+rVV10": -2.42, "RPBE": -2.2, "rev-vdW-DF2": -2.43, "HSE06": -2.32}, "methods_on_its_sign": "they agree"}], "taking_off_an_atom": {"about": "The energy to take one atom of the surface into the gas, alone or with ligands from within 5 Å. PET-MAD-S ranked up to 12 unlike atoms that have enough within that reach, mostly with only their own and the nearest others, and DFT relaxed what the easiest of those left behind. That had no further search, so each value is an upper bound on its reaction's energy in this cell. A lone atom was taken from a modified site. Bonds and moves are net changes, since a like atom can drop into the hole. Only these products were tried.", "from_this_surface": [{"leaves_as": "GaH(g)", "its_unpaired_electrons_in_r²SCAN+rVV10": 0, "energy_eV": {"r²SCAN+rVV10": 3.81, "RPBE": 2.54, "rev-vdW-DF2": 3.01, "HSE06": 3.42}, "methods_on_the_sign": "they agree", "bonds_cut": {"As–Ga": 3}, "net_bonds_gained_by_the_rest": {"As–As": 1}, "its_ligands": "It had 1 of its 1 ligand already.", "atoms_tried": 8, "largest_move_of_the_rest_Å": 1.28}], "from_the_starting_surface": [{"leaves_as": "Ga(g)", "its_unpaired_electrons_in_r²SCAN+rVV10": 1, "energy_eV": {"r²SCAN+rVV10": 5.01, "RPBE": 3.89, "rev-vdW-DF2": 4.36, "HSE06": 4.7}, "methods_on_the_sign": "they agree", "bonds_cut": {"As–Ga": 3}, "net_bonds_gained_by_the_rest": {"As–As": 1}, "atoms_tried": 2, "largest_move_of_the_rest_Å": 1.27}]}, "the_modified_layer": {"about": "All in r²SCAN+rVV10, as means over each group. For the surface's own atoms, two numbers are the values before and after the modification. Bonds are judged by distance. A back bond joins two of the starting surface's atoms, other than H and terminal groups, and counts as broken once it's 25% longer or another atom has gone into it. ICOHP (more negative for a stronger covalent bond, and not a bond energy) and the bond order ICOBI come from our DFT code's own, still provisional projection, and compare only between bonds of the same elements. Bader's charges are left out where their basins are in doubt. Löwdin's depend on the projection, and show only trends.", "added_atoms": [{"atoms": "1 H, bonded to 1 Ga", "height_over_those_Å": 1.25, "Bader_charge_e": -0.35, "Löwdin_charge_e": -0.08, "H–Ga": {"length_Å": 1.552, "ICOHP_eV": -5.86, "ICOBI": 0.91}}, {"atoms": "1 H, bonded to 1 As", "height_over_those_Å": 1.16, "Bader_charge_e": -0.21, "Löwdin_charge_e": 0.04, "H–As": {"length_Å": 1.511, "ICOHP_eV": -5.99, "ICOBI": 0.95}}], "lowest_and_highest_added_atom_over_the_starting_top_Å": [0.8, 1.1], "mean_distance_to_the_nearest_like_added_atom_Å": {"H": 3.87}, "the_surface's_atoms": [{"atoms": "1 As, bonded to 1 H of the added atoms", "rise_Å": -0.36, "Bader_charge_e": [-0.63, -0.3], "change_of_Löwdin_charge_e": 0.19, "back_bonds_an_atom": {"before": 3.0, "kept": 3.0}, "kept_back_bonds": {"to": "Ga", "length_Å": [2.435, 2.48], "ICOHP_eV": [-5.25, -4.75], "ICOBI": [0.933, 0.795]}}, {"atoms": "1 Ga, bonded to 1 H of the added atoms", "rise_Å": 0.53, "Bader_charge_e": [0.68, 0.86], "change_of_Löwdin_charge_e": -0.12, "back_bonds_an_atom": {"before": 3.0, "kept": 3.0}, "kept_back_bonds": {"to": "As", "length_Å": [2.416, 2.482], "ICOHP_eV": [-5.45, -4.67], "ICOBI": [0.938, 0.793]}}], "broken_back_bonds_in_the_cell": 0}, "levels_eV": {"about": "The edges are the highest filled and lowest empty levels on the mesh, from the vacuum over the top face. The whole slab's are often states of its untreated back, so the upper half's take only levels with a third or more of their weight above about the starting slab's middle, and can jump by 1 eV or more as a level crosses that share. They are a thin slab's, which may be surface states, and aren't the bulk's ionisation energy or electron affinity.", "edges": {"r²SCAN+rVV10": {"before": {"whole_slab": [-5.17, -4.08], "upper_half": [-5.17, -4.08]}, "after": {"whole_slab": [-5.14, -3.99], "upper_half": [-5.14, -3.99]}}, "HSE06": {"before": {"whole_slab": [-5.33, -3.91], "upper_half": [-5.33, -3.91]}, "after": {"whole_slab": [-5.3, -3.83], "upper_half": [-5.3, -3.83]}}}, "rise_of_the_vacuum_level_over_the_held_atoms'_potential": {"r²SCAN+rVV10": -0.04, "RPBE": -0.02, "rev-vdW-DF2": -0.02, "HSE06": -0.03}}, "other_structures": {"others_that_r²SCAN+rVV10_relaxed_to_within_0.01_to_0.2_eV_a_cell": 0, "some_with_other_sites_or_bonds (which needn't be the next lowest)": [{"r²SCAN+rVV10_energy_above_this_one_eV_a_cell": 0.54, "added_atoms": "1 H bonded to 1 As and 1 Ga, with at least one of those over 0.6 Å above it; 1 H bonded to 1 Ga. Broken bonds of the surface's own: 1."}]}, "structure": {"about": "Relaxed in r²SCAN+rVV10, in Cartesian Å, and without its 36 deepest atoms.", "cell": [[11.98, 0.0, 0.0], [0.0, 11.295, 0.0], [0.0, 0.0, 28.0]], "added": ["H 11.97 4.69 11.56", "H 2.15 7.89 11.26"], "others": ["As 9.99 7.25 10.49", "As 6.02 7.26 10.49", "As 1.99 1.59 10.47", "As 9.98 1.59 10.46", "As 6.00 1.59 10.45", "Ga 11.78 5.60 10.32", "As 1.95 6.94 10.10", "Ga 8.02 6.06 9.83", "Ga 11.97 0.41 9.80", "Ga 3.99 0.42 9.78", "Ga 7.99 0.39 9.78", "Ga 4.16 5.97 9.78", "Ga 9.99 8.38 8.32", "Ga 1.95 2.80 8.31", "Ga 6.00 8.44 8.29", "Ga 10.01 2.80 8.29", "Ga 6.01 2.78 8.29", "As 11.97 4.27 8.26", "As 8.00 4.22 8.25", "As 11.95 9.86 8.23", "As 4.00 9.87 8.23", "As 8.01 9.84 8.23", "As 4.00 4.18 8.20", "Ga 1.98 8.49 8.19"]}, "run_times": ["r²SCAN+rVV10 relaxation of the starting surface in our DFT code, with other functionals' single points (60 atoms): 781 s on 16 vCPUs (AMD EPYC).", "r²SCAN+rVV10 relaxations of a gas in our DFT code, with other functionals' single points, 4 runs (1 to 2 atoms): 29 to 712 s each on 8 vCPUs (AMD EPYC, Intel Xeon).", "relaxations with the treatment undone, on the learned potential PET-MAD-S (1.6): 39 s on 16 vCPUs (Intel Xeon).", "r²SCAN+rVV10 relaxations of the surfaces that products leave behind, in our DFT code, with other functionals' single points, 2 runs (59 to 60 atoms): 1,929 to 2,454 s each on 16 vCPUs (AMD EPYC, Intel Xeon).", "HSE06 single points in our DFT code, from r²SCAN+rVV10's states (60 atoms): 89 s on one H200.", "basin hopping on the learned potentials PET-MAD-XS and PET-MAD-S (1.6), 2 runs (62 atoms): 711 to 714 s each on 16 vCPUs (AMD EPYC).", "r²SCAN+rVV10 relaxations of a coverage's candidates in our DFT code, with other functionals' single points (62 atoms): 4,902 s on 16 vCPUs (AMD EPYC 9755).", "relaxations with a learned potential, and not DFT, 2 runs (62 atoms): 1 s each on one shared H100.", "HSE06 single points in our DFT code, from r²SCAN+rVV10's states (60 atoms): 6,474 s on 32 vCPUs (AMD EPYC 9755).", "a look for atoms to remove, on the learned potential PET-MAD-S (1.6): 37 s on 16 vCPUs (AMD EPYC 9755)."]}